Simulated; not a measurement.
{"material": "Fm-3m CaF₂(110) on Fm-3m ZrN(100)", "what": "A dielectric film's permittivity, and the inverse capacitance of its ideal interface, calculated in r²SCAN+rVV10", "check_against_measurements": "The interface capacitance from this method failed its check against measurements, so it is only an ideal, abrupt interface's and shouldn't be taken for a real device's. On six measured capacitors it did worse than guessing, being about 60 m²/F too low for two of amorphous Al₂O₃, for which sapphire stood in, and from 7 too low to 9 too high for the others. The permittivities were far better than guessing, but also missed the bars that were set beforehand: the static one through a few crystals with soft modes, and the electronic one narrowly.", "cell": {"method": "Both lattices are from r²SCAN+rVV10 in VASP, and the electrode is strained to fit the film. This is the pair's smallest fit, whose faces needn't be those that would grow. The learned potential PET-MAD, with D3's dispersion, relaxed 32 placings and chose the endings and how the two lie. r²SCAN+rVV10 in our DFT code then relaxed the stack to 0.01 eV/Å, within any symmetry that it nearly had, and with the electrode's last 3 Å held where that potential left it. The DFT runs have no spin. It wasn't searched for unstable modes, and nothing tests whether the two would react.", "film": {"bulk_lattice_lengths_A": [5.427, 5.427, 5.427], "atoms": 99, "thickness_between_outer_atoms_A": 19.5, "plane_at_the_interface_before_relaxing": "3 Ca and 6 F"}, "electrode": {"bulk_lattice_lengths_A": [4.58, 4.58, 4.58], "atoms": 60, "thickness_between_outer_atoms_A": 9.4, "plane_at_the_interface_before_relaxing": "6 Zr and 6 N", "strain_in_the_plane": "+2.6% and −3.3%"}, "shortest_distance_across": "2.26 Å, from the electrode's Zr to the film's F"}, "definitions": "The permittivity is along the film's normal. For a film of thickness t, 1/C per area is t/(ε ε₀) plus this one interface's inverse capacitance, and a capacitor's other interface adds its own. t counts from where the film would begin if all its atoms had the density of its middle, and each Å by which that plane is moved into the film adds 11.29/ε m²/F. A negative value only means that the film acts thinner than t. The added oxide thickness is the same quantity in Å of SiO₂. The electrode's imperfect screening is included. A small part of that, the Fermi level's rise within its bands, was worked out from its levels outside the program. Here t counts from 1.51 Å above the electrode's highest atom. Our DFT code's own output counts t from the input's dielectric_boundary, midway between the two sides, and lacks that small part, so it prints another value.", "with_relaxed_ions": {"method": "r²SCAN+rVV10, on 4×3 k-points with 0.15 eV of Gaussian smearing. A charged sheet over the film draws in 3×10¹² holes per cm², and the values come from a straight line through the potential's change in the film. The ions relax in its field, at 0 K, with the film free along its normal and in shear but clamped in its plane. Constant forces cancel those that the first relaxation left. Electrons were tried first, with frozen ions, and gave no value.", "program": "Our DFT code (PAW, 500 eV)", "known_error": "The permittivity was a median of 4% from measurements at room temperature, on 39 crystals, but four of the five measured above 30 came out 18 to 110% too high. The inverse capacitance failed its check, and in trials on about 40 stacks a thicker film, a tighter relaxation or an electrode's finer k-mesh moved it by up to 0.8 m²/F, but for one that then fell into another structure.", "warnings": ["Some of these results are doubtful; see the notes after them."], "errors_from_the_lines_bend_and_any_leak_alone": {"permittivity": 0.05, "inverse_capacitance_m2_per_F": 0.1}, "static_permittivity": 6.96, "inverse_interface_capacitance_m2_per_F": -0.1, "added_oxide_thickness_A": 0.0, "notes_on_the_results": {"warnings": ["The gate stack's results may be far off because 0.2% of the carriers leaked into the film. Try fewer carriers or a smaller smearing width. If the film atoms closest to the channel are conducting, move dielectric_boundary past them."]}}, "with_frozen_ions": {"method": "r²SCAN+rVV10, on 4×3 k-points with 0.15 eV of Gaussian smearing. A charged sheet over the film draws in 3×10¹² holes per cm², and the values come from a straight line through the potential's change in the film. The ions are frozen. Electrons were tried first, with frozen ions, and gave no value.", "program": "Our DFT code (PAW, 500 eV)", "known_error": "The permittivity was 5% too high on average, against 36 measured crystals. This inverse capacitance wasn't compared with measurements. A k-mesh twice as fine moved it by up to 0.3 m²/F on ten electrodes. VASP repeated it within 0.5 on five of the six stacks that had a value in both codes.", "warnings": ["Some of these results are doubtful; see the notes after them."], "errors_from_the_lines_bend_and_any_leak_alone": {"permittivity": 0.001, "inverse_capacitance_m2_per_F": 0.04}, "electronic_permittivity": 2.21, "inverse_interface_capacitance_m2_per_F": 3.5, "added_oxide_thickness_A": 1.2, "notes_on_the_results": {"warnings": ["The gate stack's results may be far off because 0.2% of the carriers leaked into the film. Try fewer carriers or a smaller smearing width. If the film atoms closest to the channel are conducting, move dielectric_boundary past them."]}}, "bulk_crystal": {"method": "The dielectric response of the film's bulk crystal in r²SCAN+rVV10, along the film's normal, at 0 K and in a fixed cell", "program": "our DFT code", "known_error": "Against measurements, the electronic value was 5% too high on average (41 crystals). The static one was a median of 5% off (43), but up to 60% too high where a mode is soft, and over three times too high in rutile.", "pressure_at_this_lattice_GPa": -0.5, "static_permittivity": 7.05, "electronic_permittivity": 2.2}, "structure": {"about": "As relaxed above. The first 99 atoms are the film's.", "cell_in_the_plane_A": [[3.837, 5.427], [-7.675, 5.427]], "symbols": "Ca F F Ca F F Ca F F Ca F F Ca F F Ca F F Ca F F Ca F F Ca F F Ca F F Ca F F Ca F F Ca F F Ca F F Ca F F Ca F F Ca F F Ca F F Ca F F Ca F F Ca F F Ca F F Ca F F Ca F F Ca F F Ca F F Ca F F Ca F F Ca F F Ca F F Ca F F Ca F F Ca F F Zr N Zr N Zr N Zr N Zr N Zr N Zr N Zr N Zr N Zr N Zr N Zr N Zr N Zr N Zr N Zr N Zr N Zr N Zr N Zr N Zr N Zr N Zr N Zr N Zr N Zr N Zr N Zr N Zr N Zr N", "positions_A": "-3.82 5.43 36.77; -1.90 6.72 36.94; -5.74 4.14 36.94; -1.90 8.15 35.10; -3.82 9.50 34.99; -3.82 6.80 34.99; -3.82 5.43 33.08; -1.90 6.79 33.12; -1.90 9.50 33.12; -1.90 8.15 31.21; -3.82 9.50 31.19; -3.82 6.79 31.19; -3.82 5.43 29.28; -1.90 6.79 29.28; -5.74 4.08 29.28; -1.90 8.15 27.37; -3.82 9.50 27.37; -3.82 6.79 27.37; -3.82 5.43 25.47; -1.90 6.79 25.45; -5.74 4.08 25.45; -1.90 8.15 23.54; -3.83 9.49 23.55; -3.81 6.79 23.55; -3.82 5.43 21.69; -1.86 6.79 21.61; -1.95 9.50 21.61; -1.90 8.15 19.68; -3.98 9.56 19.61; -3.86 6.83 19.85; -3.82 5.43 18.05; -1.87 6.63 18.02; -5.78 4.24 18.02; -7.66 5.43 36.77; -5.74 6.72 36.94; 1.93 4.14 36.94; -5.74 8.15 35.10; 0.01 4.07 34.99; 0.01 1.37 34.99; -7.66 5.43 33.08; -5.74 6.79 33.12; 1.93 4.08 33.12; 1.93 2.72 31.20; 0.01 4.07 31.19; 0.01 1.36 31.19; 0.01 0.01 29.27; -5.74 6.79 29.28; 1.93 4.08 29.28; -5.74 8.15 27.37; 0.01 4.08 27.37; 0.02 1.36 27.37; -7.66 5.43 25.45; -5.74 6.79 25.46; 1.93 4.08 25.46; 1.92 2.72 23.54; 0.02 4.08 23.55; 0.01 1.36 23.55; -3.84 10.84 21.62; -5.76 6.79 21.64; 1.93 4.06 21.63; 1.93 2.73 19.70; 0.00 4.05 19.77; 0.03 1.39 19.77; -7.40 5.77 17.78; -5.39 6.89 17.63; 0.01 2.72 17.46; 0.01 5.43 36.77; 1.93 6.72 36.94; -1.90 4.14 36.94; -1.90 2.72 35.10; -3.82 4.07 34.99; 0.01 6.80 34.99; 0.01 5.43 33.08; -1.90 1.36 33.12; -1.90 4.08 33.12; -1.90 2.72 31.20; -3.82 4.07 31.19; 0.01 6.79 31.19; 0.01 5.43 29.27; 1.93 6.79 29.28; -1.90 4.08 29.28; -1.90 2.72 27.37; -3.82 4.07 27.37; 0.01 6.79 27.37; 0.02 5.44 25.45; 1.94 6.79 25.46; -1.90 4.08 25.46; -1.89 2.72 23.54; -3.83 4.07 23.55; 0.02 6.80 23.55; 0.03 5.45 21.62; 1.94 6.80 21.63; -1.88 4.08 21.64; -1.90 2.70 19.70; -3.78 4.04 19.85; 0.17 6.74 19.61; -0.25 5.09 17.78; 1.93 5.43 17.51; -2.25 3.98 17.63; -0.62 7.24 6.20; -2.22 2.27 6.00; -2.22 2.27 8.38; -2.54 4.53 8.35; -0.63 7.24 10.64; -2.22 2.27 10.66; -2.21 2.26 12.93; -0.62 7.24 12.93; -0.65 7.28 15.10; -2.23 2.25 15.21; 1.93 5.43 6.20; -7.34 5.89 6.00; -7.34 5.89 8.38; 0.01 2.72 8.35; 1.93 5.43 10.64; -7.34 5.89 10.67; -7.34 5.90 12.98; 1.93 5.43 12.93; 1.93 5.43 15.17; -7.34 5.87 15.35; -3.18 9.05 6.20; -4.78 4.08 6.00; -4.78 4.08 8.38; -5.10 6.34 8.35; -3.18 9.05 10.64; -4.78 4.08 10.66; -4.78 4.09 12.95; -3.19 9.05 12.93; -3.16 9.02 15.10; -4.76 4.08 15.29; -2.54 4.53 6.20; -0.30 4.98 6.00; -0.30 4.98 8.38; -0.62 7.24 8.35; -2.54 4.53 10.64; -0.30 4.98 10.67; -0.31 4.97 12.98; -2.55 4.52 12.92; -2.54 4.47 15.13; -0.31 5.00 15.35; 0.01 2.72 6.20; -5.42 8.60 6.00; -5.42 8.60 8.38; 1.93 5.43 8.35; 0.01 2.72 10.64; -5.42 8.60 10.66; -5.43 8.60 12.93; 0.01 2.72 12.93; 0.01 2.72 15.20; -5.41 8.62 15.21; -5.10 6.34 6.20; -2.86 6.79 6.00; -2.86 6.79 8.38; -3.18 9.05 8.35; -5.10 6.33 10.64; -2.86 6.79 10.66; -2.87 6.77 12.95; -5.10 6.34 12.92; -5.10 6.39 15.13; -2.89 6.78 15.29"}, "run_times": ["structure search with the learned potential PET-MAD and D3 (159 atoms): 508 s on 16 vCPUs (AMD EPYC).", "r²SCAN+rVV10 relaxation of the stack in our DFT code (159 atoms): 660 s on 16 vCPUs (AMD EPYC).", "r²SCAN+rVV10 gating of the stack in our DFT code, with no result: 761 s on 16 vCPUs (AMD EPYC).", "r²SCAN+rVV10 gating of the stack with frozen ions in our DFT code (159 atoms): 642 s on 16 vCPUs (AMD EPYC).", "r²SCAN+rVV10 gating of the stack with relaxed ions in our DFT code (159 atoms): 973 s on 32 vCPUs (AMD EPYC).", "r²SCAN+rVV10 dielectric response of the bulk crystal in our DFT code (3 atoms): 15 s on 16 vCPUs (AMD EPYC)."]}